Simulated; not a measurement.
{"formula": "BaWO4", "space_group": "I4_1/a", "property": "relaxed structure and ground state", "method": {"name": "r²SCAN+rVV10", "program": "dft", "spin_orbit_shift_from": {"band gap": "r²SCAN+rVV10+SOC", "formation energy": "r²SCAN+rVV10+SOC"}, "in_general": "The crystal is relaxed with density functional theory in a plane-wave PAW code, using r²SCAN+rVV10, with spin. That is r²SCAN, a meta-GGA functional, with the nonlocal rVV10 term for dispersion forces. DFT starts from a learned potential's guess (PET-MAD or PET-OMat) where that lies near the starting structure, and from the starting structure too where the guess goes far. A few collinear magnetic orders are tried wherever a moment survives, and the relaxation keeps the starting symmetry unless such an order lowers it. All this is at 0 K, for perfectly ordered crystals, without zero-point energy, spin–orbit coupling or a Hubbard U."}, "values": {"volume_Å3_per_atom": 16.51, "density_g_per_cm3": 6.46, "formation_energy_eV_per_atom": -2.902, "cohesive_energy_eV_per_atom": 6.57, "band_gap_eV": 5.22, "least_direct_gap_eV": 5.27, "formation_energy_with_spin_orbit_eV_per_atom": -2.893, "band_gap_with_spin_orbit_eV": 5.17, "magnetic_order": "none"}, "structure": {"origin_choice": 2, "cell": {"a": 5.613, "c": 12.58}, "sites": [["Ba", "4a", 0, 0.25, 0.125], ["W", "4b", 0, 0.25, 0.625], ["O", "16f", 0.1277, 0.0197, 0.7043]], "relaxed_in": "r²SCAN+rVV10", "starting_structure": "a calculated one from the Materials Project", "before_relaxation": {"space_group": "I4_1/a", "origin_choice": 2, "cell": {"a": 5.667, "c": 12.739}, "sites": [["Ba", "4a", 0, 0.25, 0.125], ["W", "4b", 0, 0.25, 0.625], ["O", "16f", 0.1255, 0.0193, 0.7036]]}}, "notes_on_the_results": {"notes": ["Relaxed BaWO₄: space group I4_1/a, 12 atoms in the primitive cell, 16.51 Å³ per atom, 6.46 g/cm³", "Neighbours: Ba has 8 O (4 at 2.72 and 4 at 2.77 Å) [BaO₈ triangular dodecahedron]. W has 4 O at 1.78 Å [WO₄ tetrahedron]. O has 1 W at 1.78 Å and 2 Ba at 2.72 and 2.77 Å. The shortest Ba–W distance is 3.97 Å.", "Formation energy: −2.902 eV per atom, from bcc Ba (space group Im-3m), bcc W (space group Im-3m) and O₂ molecules.", "Magnetism: no moments survive from a start with parallel spins.", "Band gap (r²SCAN+rVV10): 5.22 eV, indirect, from Γ to the zone-boundary point k = (0, 0, 1). The least direct gap is 5.27 eV, at Γ. Here k is in the reciprocal axes of the conventional cell.", "Band gap in r²SCAN+rVV10, with spin–orbit coupling: 5.17 eV, against 5.22 eV without it. With it the least direct gap is 5.23 eV.", "In r²SCAN+rVV10 the coupling raises the formation energy by 0.009 eV per atom, to −2.893."]}, "run_times": {"this_calculation": ["r²SCAN+rVV10 single point, 3 runs (12 atoms): from 10 s (200 k-points) to 58 s (4×4×4 k-mesh, spin-polarised) on 4 vCPUs, summing to 86 s.", "r²SCAN+rVV10 relaxation (12 atoms, 4×4×4 k-mesh, 7 steps): 18 s on 16 vCPUs (Intel Xeon).", "r²SCAN+rVV10 single point with band energies, 2 runs (12 atoms, 4×4×4 k-mesh): 12 s (bands at 6 k-points) and 23 s (bands at 44 k-points) on 4 vCPUs.", "r²SCAN+rVV10+SOC single point with band energies (12 atoms, 32 k-points, bands at 8 k-points): 11 s on 16 vCPUs (AMD EPYC).", "Together these used 16 vCPU-minutes."]}}